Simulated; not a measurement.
{"formula": "Ag3Br5", "space_group": "P-1", "property": "band gap", "method": {"name": "HSE06, without phonons or spin–orbit coupling, but for the values that name the coupling", "program": "dft", "known_error": "In our tests on 80 compounds of Cu or Ag, HSE06 missed the measured gap by 0.35 eV on average, and was usually too narrow."}, "notes": ["Coordinates of k are in the reciprocal axes of the conventional cell."], "caution": "The crystal's structure or ground state is in some doubt; see the notes after the results.", "values": {"band_gap_eV": 1.52, "gap_type": "indirect", "valence_top_at": "zone-boundary point k = (0.5, 0, 0)", "conduction_bottom_at": "zone-boundary point k = (0.5, 0.5, 0.5)", "least_direct_gap_eV": 1.69, "least_direct_gap_at": "zone-boundary point k = (0.5, 0.5, 0.5)", "band_gap_with_spin_orbit_eV": 1.52}, "structure": {"cell": {"a": 4.149, "b": 6.978, "c": 8.7, "alpha": 62.1, "beta": 74.11, "gamma": 86.17}, "sites": [["Ag", "1a", 0, 0, 0], ["Ag", "1e", 0.5, 0.5, 0], ["Ag", "1f", 0.5, 0, 0.5], ["Br", "1g", 0, 0.5, 0.5], ["Br", "2i", 0.1313, 0.4635, 0.7854], ["Br", "2i", 0.3974, 0.058, 0.2091]], "relaxed_in": "r²SCAN+rVV10", "starting_structure": "a calculated one from the Alexandria database"}, "ground_state": {"method": "r²SCAN+rVV10", "program": "dft", "energy_above_hull_meV_per_atom": 63, "band_gap_eV": 0.75, "magnetic_order": "none"}, "notes_on_the_results": {"notes": ["Spin–orbit coupling doesn't change the gap in r²SCAN on this structure, and so is taken not to change HSE06's.", "The remaining notes are on the crystal's structure and ground state.", "The crystal's relaxation moved far from the starting structure."]}, "run_times": {"this_property": ["HSE06 single point with band energies (8 atoms, 72 k-points, bands at 5 k-points): 35 s on 16 vCPUs (Intel Xeon).", "r²SCAN single point (8 atoms, 54 k-points): 7 s on 4 vCPUs (Intel Xeon).", "r²SCAN single point (8 atoms, 200 k-points): 13 s on 16 vCPUs (Intel Xeon).", "r²SCAN single point with band energies, 2 runs (8 atoms, 112 k-points): 7 s (bands at 60 k-points) and 11 s (bands at 324 k-points) on 16 vCPUs.", "r²SCAN single point with band energies (8 atoms, 112 k-points, bands at 15 k-points): 16 s on 4 vCPUs (Intel Xeon).", "r²SCAN+SOC single point with band energies (8 atoms, 72 k-points, with a search for the band edges over many further k-points): 24 s on 16 vCPUs (Intel Xeon).", "Together these used 26 vCPU-minutes.", "Of these, the runs added for a study of the band edges with spin–orbit coupling (methods run: r²SCAN, r²SCAN+SOC) used 16 vCPU-minutes.", "A calculation may also rest on runs that weren't added for it."]}}